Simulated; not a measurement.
{"formula": "Ba2HfTe4", "space_group": "P2_1/m", "property": "relaxed structure and formation energy", "method": {"name": "r²SCAN+rVV10", "program": "dft"}, "notes": ["A learned potential took the relaxation's first steps, and DFT finished it. No distortion of lower symmetry was looked for, except any that an order of spins or orbitals brings, so the crystal may be unstable against one.", "The values with spin–orbit coupling rest on a further run, with no atom moved. All the others leave it out.", "The hull is built from a list of measured and predicted phases of these elements, in the same method. Most of those were relaxed by a learned potential and then loosely by DFT, which in a few left the potential's cell as it was.", "In our tests the cohesive energies of 22 transition metals missed by 0.4 eV per atom on average, and a compound carries its elements' errors in proportion.", "A label such as Ba1 counts that element's sites, in the structure's order.", "The formation energy is relative to bcc Ba, hcp Hf and trigonal Te.", "The gap in r²SCAN+rVV10 is typically 20 to 30% too narrow, by our tests."], "values": {"formation_energy_eV_per_atom": -1.548, "energy_above_hull_meV_per_atom": 81, "cohesive_energy_eV_per_atom": 4.57, "band_gap_eV": 1.73, "gap_is_direct": true, "least_direct_gap_eV": 1.73, "density_g_per_cm3": 5.77, "volume_Å3_per_atom": 39.63, "magnetic_order": "none", "formation_energy_with_spin_orbit_eV_per_atom": -1.544, "band_gap_with_spin_orbit_eV": 1.67, "least_direct_gap_with_spin_orbit_eV": 1.67, "dimensions_of_bonding": 3, "is_polar": false, "nearest_neighbours_Å": {"Hf–Te": 2.7, "Ba–Te": 3.47}, "neighbours": {"Ba1": "8 Te (6 at 3.53 to 3.61 and 2 at 4.10 Å) [1 more Te at 4.61 Å]", "Ba2": "8 Te (6 at 3.47 to 3.60 and 2 at 4.05 Å)", "Hf": "4 Te at 2.70 Å [HfTe₄ tetrahedron, angles 97 to 117°]", "Te1": "1 Hf at 2.70 Å and 4 Ba (1 at 3.47, 1 at 3.54 and 2 at 4.05 Å)", "Te2": "1 Hf at 2.70 Å and 4 Ba (1 at 3.52, 1 at 3.60 and 2 at 4.10 Å)", "Te3": "1 Hf at 2.70 Å and 4 Ba at 3.53 to 3.61 Å"}, "lowest_mixture_of_other_formulas": [{"formula": "BaHfTe3", "space_group": "Pnma", "share_of_atoms": 0.714, "formation_energy_eV_per_atom": -1.436, "structure_is_from": "our own calculations"}, {"formula": "BaTe", "space_group": "Fm-3m", "share_of_atoms": 0.286, "formation_energy_eV_per_atom": -2.114, "structure_is_from": "the Materials Project"}], "energy_above_that_mixture_meV_per_atom": 81}, "structure": {"cell": {"a": 7.8, "b": 7.725, "c": 9.701, "beta": 108.33}, "sites": [["Ba", "2e", 0.2171, 0.25, 0.0492], ["Ba", "2e", 0.2627, 0.25, 0.5691], ["Hf", "2e", 0.7748, 0.25, 0.1992], ["Te", "2e", 0.5747, 0.25, 0.3812], ["Te", "2e", 0.5956, 0.25, 0.9119], ["Te", "4f", 0.0154, 0.5125, 0.2651]], "relaxed_in": "r²SCAN+rVV10", "before_relaxation": {"source": "a calculated one from the Alexandria database", "space_group": "P2_1/m", "cell": {"a": 7.908, "b": 7.833, "c": 9.795, "beta": 108.24}, "sites": [["Ba", "2e", 0.2176, 0.25, 0.0492], ["Ba", "2e", 0.2617, 0.25, 0.5687], ["Hf", "2e", 0.7736, 0.25, 0.1989], ["Te", "2e", 0.5731, 0.25, 0.379], ["Te", "2e", 0.5937, 0.25, 0.9137], ["Te", "4f", 0.0121, 0.5119, 0.2641]]}}, "notes_on_the_results": {"notes": ["Through its 8 Te, Ba1 shares faces with 2 Ba, edges with 6 Ba and 4 Hf, and corners with 6 Ba. Through its 8 Te, Ba2 shares faces with 2 Ba, edges with 6 Ba and 3 Hf, and corners with 6 Ba and 2 Hf. Through its 4 Te, Hf shares edges with 7 Ba, and corners with 2 Ba.", "Another structure of this formula, one built by analogy with a form of Ba₂HfS₄, in space group I4/mmm, lies 22 meV per atom above the crystal.", "No moments survive from a start with parallel spins.", "The band gap is direct, at the zone-boundary point k = (0.5, 0, 0). Here k is in the reciprocal axes of the conventional cell."], "on_the_method": {"known_error": "On compounds with a large volume per atom in our tests, it missed measured formation enthalpies by 0.06 eV per atom and volumes by 1.7% on average. Its competing phases and elements may have used any of our builds. Put on one zero, their energies agreed within 0.13 meV per atom in nine of ten, but about one magnetic run in fifty ended in another state."}}, "run_times": {"relaxation_and_ground_state": ["The learned potential PET-MAD, first guess at the structure, which DFT may not use (14 atoms): 13 s on 4 vCPUs (AMD EPYC).", "r²SCAN+rVV10 single point (14 atoms, 3×3×3 k-mesh, spin-polarised): 10 s on 16 vCPUs (AMD EPYC).", "r²SCAN+rVV10 single point (14 atoms, 18 k-points): 14 s on 4 vCPUs (Intel Xeon).", "r²SCAN+rVV10 relaxation, 2 runs (14 atoms): 11 s (72 k-points, 2 steps) and 13 s (3×3×3 k-mesh, 7 steps) on 16 vCPUs (AMD EPYC).", "r²SCAN+rVV10 single point with band energies, 3 runs (14 atoms, 3×3×3 k-mesh): from 8 s (bands at 17 k-points) to 23 s (bands at 10 k-points) on 16 vCPUs, summing to 45 s.", "r²SCAN+rVV10+SOC single point with band energies (14 atoms, 18 k-points, bands at 13 k-points): 26 s on 16 vCPUs (Intel Xeon).", "Together these used 30 vCPU-minutes."]}}